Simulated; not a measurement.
{"formula": "KAgO", "space_group": "I4/mmm", "property": "doping limits", "method": {"name": "r²SCAN supercells of the charged native defects, at one k-point, corrected for their size, and set against HSE06's band edges", "program": "VASP 6.6.1, with our DFT code for the band edges and the permittivity, and pydefect 0.10.1 for the correction", "known_error": "Where two crystals' limits differed by 0.75 eV or more, the one with the lower value had reached the higher measured carrier density in 26 of 26 p-type pairs, mostly against three oxides, and 36 of 47 n-type ones, and in wide gaps the limits can be too hopeful by 0.7 eV or more."}, "notes": ["The limits are from vacancies of K, Ag and O; interstitial K, Ag and O; the antisites O on K, O on Ag, K on O and Ag on O. Net charges are in brackets, with any spin. With its electrons paired, each is taken at its usual charges, or, if it has none, at growing charges of both signs, up to one that is too great for it, and beyond 4 only as far as its ions' full charges lead. Unpaired electrons are tried where one of those states has a level for them. A listed state needn't be the defect's stable one anywhere in the gap, and at a high charge may include carriers that the host traps beside it. The supercell has 48 atoms, and its images lie 10.9 Å apart. There, at one mean-value k-point, away from Γ, VASP relaxed 39 defect structures with PBEsol, and then, with r²SCAN, each defect's best at each charge that it held. A relaxation stops, often at its first step in the second functional, once it is predicted to gain under 4 meV more in the first or 8 meV in the second, and that gain is counted. One that runs out of steps may have up to 50 meV left. The size correction (after Kumagai and Oba) uses a static permittivity of 5.0 to 6.3 by axis.", "A limit is the Fermi level at which the first of these native defects costs nothing, and says nothing of whether a dopant dissolves or is shallow.", "The remaining notes are on the crystal's structure and ground state.", "r²SCAN puts Cu's and Ag's filled d levels too high, so such a compound's gap is typically 0.8 to 1.5 eV too narrow, and can close."], "caution": "Some of these results are doubtful; see the notes after them.", "structure": {"cell": {"a": 9.837, "c": 5.447}, "sites": [["K", "8i", 0.3213, 0, 0], ["Ag", "8h", 0.3513, 0.3513, 0], ["O", "8j", 0.2049, 0.5, 0]], "relaxed_in": "r²SCAN", "starting_structure": "a measured one from the Crystallography Open Database"}, "values": {"host_band_gap_eV": 2.94, "p_type_limit_above_valence_band_eV": 0.19, "n_type_limit_below_conduction_band_eV": 0.01, "growth_for_these_limits": "the best for each doping", "are_only_lower_bounds": true}, "ground_state": {"method": "r²SCAN", "program": "our DFT code", "energy_above_hull_meV_per_atom": 0, "magnetic_order": "none"}, "notes_on_the_results": {"notes": ["Aligned by the mean electrostatic potential, HSE06's valence-band top lies 0.75 eV below r²SCAN's, and its conduction-band bottom 0.31 eV above r²SCAN's, whose gap is 1.88 eV with the supercell's settings. The chemical potentials are bounded by the crystal's competing phases, calculated in our DFT code with r²SCAN at 0 K, and by O₂ at 1000 K and 1 bar, with free energies from CODATA and the NIST-JANAF tables. Any lower form of its own formula is ignored.", "p-type limit: 0.19 eV, counted from the valence-band top into the gap. With the Fermi level there, interstitial K (+) costs nothing. This is in the growth that favours p-type doping most, with chemical potentials, counted from the elements at 0 K, of −1.56 eV for K, 0.00 eV for Ag and −1.10 eV for O, in equilibrium with elemental Ag and O₂ gas at 1000 K and 1 bar.", "In that growth, with the Fermi level at the valence-band top, the formation energies, in the order in which the donors would pin it, are −0.19 eV for interstitial K (+), 0.44 eV for interstitial Ag (+), 1.95 eV for K on O (2+, spin 1/2), 1.19 eV for the O vacancy (+, spin 1/2), 1.69 eV for Ag on O (+), 1.81 eV for O on Ag (+) and 2.17 eV for K on O (+). Interstitial K (+) has 4 K at 3.36 Å, 8 Ag at 3.39 Å and 8 O at 3.94 Å.", "n-type limit: 0.01 eV, counted from the conduction-band bottom into the gap. With the Fermi level there, the Ag vacancy (−) costs nothing. The mean of this limit and that from DD-RSH-CAM's edge is too near zero to tell whether n-type doping is hindered. This is in the growth that favours n-type doping most, with chemical potentials, counted from the elements at 0 K, of −1.11 eV for K, 0.00 eV for Ag and −1.55 eV for O, in equilibrium with elemental Ag and solid K₃AgO₂ from the Materials Project.", "In that growth, with the Fermi level at the conduction-band bottom, the formation energies, in the order in which the acceptors would pin it, are −0.01 eV for the Ag vacancy (−), 0.72 eV for interstitial O (2−), 0.42 eV for the K vacancy (−), 0.66 eV for interstitial O (−, spin 1/2), 2.00 eV for O on K (3−), 1.56 eV for O on Ag (2−, spin 1/2), 2.62 eV for O on Ag (3−), 2.02 eV for O on K (2−, spin 1/2), 1.67 eV for O on Ag (−), 3.38 eV for O on K (−) and 3.56 eV for Ag on O (−). Where a defect costs more at a greater charge, by these energies it never takes that charge with the Fermi level in the gap. Around the Ag vacancy (−), its 2 nearest O (at first 2.05 Å away) move about 0.3 Å outwards.", "HSE06 often falls short in a gap this wide. DD-RSH-CAM, a hybrid whose exact exchange follows the crystal's screening in r²SCAN, puts the band edges 4.3 eV apart, by our DFT code and without spin–orbit coupling. In oxides that is often 0.5 eV or more too wide. With its edges in place of HSE06's, the same defects would give a p-type limit of 1.15 eV and an n-type limit of 0.36 eV. In our tests on four oxides and nitrides, published n-type limits lay within about 0.2 eV of DD-RSH-CAM's, and three p-type ones between the two hybrids'.", "The O vacancy (2+), O on K (+), O on Ag (3+), O on Ag (2+), K on O (3+), Ag on O (3+) and Ag on O (2+) are left out, since each doesn't hold that charge here, and takes electrons from the valence band or from distant atoms. K on O (−), Ag on O (3−) and Ag on O (2−) are left out, since each doesn't hold that charge here, and gives electrons to the conduction band or to distant atoms. Whether a defect holds a charge was tested only in PBEsol or r²SCAN, so a state that is left out might be held with the Fermi level between r²SCAN's band edge and HSE06's. Both limits lie beyond r²SCAN's own band edges, so such a state could pin the Fermi level sooner. Ag on K wasn't calculated, being neutral at the ions' usual charges. But such an added ion may take another charge, so a limit may be too hopeful."]}, "run_times": {"this_property": ["Our DFT code, r²SCAN single point (12 atoms, 45 k-points): 5 s on 4 vCPUs (Intel Xeon).", "Our DFT code, HSE06 single point with band energies (12 atoms, 45 k-points, bands at 2 k-points): 47 s on 16 vCPUs (Intel Xeon).", "Our DFT code, r²SCAN single point with band energies (12 atoms, 81 k-points, bands at 4 k-points): 7 s on 4 vCPUs (Intel Xeon).", "Our DFT code, r²SCAN DFPT Γ-point phonons, permittivity and Born charges with their ground state (12 atoms, 81 k-points, further k-points of its own for the field's response): 36 s on 16 vCPUs (AMD EPYC).", "pydefect, finite-size charge corrections, 57 runs: 1 to 3 s each on 4 vCPUs, summing to 2.1 min.", "Our DFT code, r²SCAN DFPT permittivity and Born charges with their ground state (12 atoms, 81 k-points, further k-points of its own for the field's response): 11 s on 16 vCPUs (AMD EPYC).", "Our DFT code, RPA@r²SCAN dielectric matrix at one q-point with its ground state (12 atoms, 3 k-points, 1,099 empty bands, 150 eV screening cutoff): 46 s on 16 vCPUs (Intel Xeon).", "Our DFT code, DD-RSH-CAM single point (12 atoms, 45 k-points): 46 s on 16 vCPUs (Intel Xeon).", "Our DFT code, DD-RSH-CAM's screened stand-in single point with band energies (12 atoms, 45 k-points, bands at 2 k-points): 2.5 min on 16 vCPUs (Intel Xeon).", "Its runs, timed or not, include those on the perfect crystal, and any on an element, but not those behind its hull of competing phases."]}}